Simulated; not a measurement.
{"formula": "Na4FeI6F", "space_group": "F-43m", "property": "Bader charges", "method": {"name": "r²SCAN+U+rVV10 (U = 2.5 eV on Fe), with Bader's analysis of the density", "program": "our DFT code", "known_error": "In our tests on over 100 crystals, our DFT code's and VASP's mean charges of an element differed by 0.01 e in the median, and by about 0.3 e at most, in perchlorates, where our DFT code's match a calculation with all the electrons."}, "notes": ["A Bader charge is not an oxidation state: in a salt it's usually smaller, and in an alloy it also counts how the atoms share the space.", "Our own script averages the atoms' charges, and gives any maximum of the density on a bond between two like atoms of a non-metal or metalloid to those atoms.", "The values leave out spin–orbit coupling.", "The remaining notes are on the crystal's structure and ground state.", "In our tests on five chlorides and bromides, the gap in r²SCAN with a U was up to 1.5 eV too narrow. We have tested no fluoride, whose gap may be several eV too narrow.", "With spin–orbit coupling a gap in r²SCAN+U+rVV10 is usually too narrow, so it needn't be nearer the real one than the gap without.", "r²SCAN+U+rVV10 can choose the wrong magnetic order, or give one to a crystal that really has none."], "caution": "The crystal's structure or ground state is in some doubt; see the notes after the results.", "structure": {"cell": {"a": 12.411}, "sites": [["Na", "16e", 0.3512, 0.3512, 0.3512], ["Fe", "4a", 0, 0, 0], ["I", "24f", 0.2259, 0, 0], ["F", "4c", 0.25, 0.25, 0.25]], "relaxed_in": "r²SCAN+U+rVV10 (U = 2.5 eV on Fe)", "starting_structure": "a calculated one, made by putting other elements into a structure from the Materials Project or the Crystallography Open Database and relaxing it with the learned potential PET-OMat"}, "values": {"mean_charges_e": {"Na": 0.87, "Fe": 1.24, "I": -0.63, "F": -0.91}, "mean_basin_volumes_Å3": {"Na": 10.8, "Fe": 12.3, "I": 56.1, "F": 22.9}}, "ground_state": {"method": "r²SCAN+U+rVV10", "program": "our DFT code", "energy_above_hull_meV_per_atom": 186, "magnetic_order": "antiferromagnetic"}, "notes_on_the_results": {"notes": ["The basins leave out 13% of the cell, where the density is under 0.001 electrons per bohr³.", "The remaining notes are on the crystal's structure and ground state.", "The ground state's band edges weren't searched for again with spin–orbit coupling, so its gap with that may be too wide."]}, "run_times": {"this_property": ["Our DFT code, r²SCAN+U+rVV10 single point with Bader charges (24 atoms, 54 k-points, spin-polarised): 86 s on 16 vCPUs (Intel Xeon)."]}}